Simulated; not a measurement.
{"formula": "Hg2SbP", "space_group": "R3m", "property": "relaxed structure and formation energy", "method": {"name": "r²SCAN+rVV10", "program": "dft"}, "notes": ["The values with spin–orbit coupling rest on a further run, with no atom moved. All the others leave it out.", "The hull is built from a list of measured and predicted phases of these elements, in the same method. Most of those were relaxed by a learned potential and then loosely by DFT, which in a few left the potential's cell as it was.", "The states at the Fermi level are averaged over about 0.1 eV.", "A label such as Hg1 counts that element's sites, in the structure's order.", "Our list of phases has no other structure of this formula, so none was compared."], "caution": "Some of these results are doubtful; see the notes after them.", "values": {"formation_energy_eV_per_atom": 0.091, "energy_above_hull_meV_per_atom": 91, "cohesive_energy_eV_per_atom": 1.87, "band_gap_eV": 0.0, "states_at_fermi_level_per_eV_per_atom": 0.33, "unenhanced_sommerfeld_coefficient_mJ_per_K2_per_mol_of_atoms": 0.78, "density_g_per_cm3": 9.5, "volume_Å3_per_atom": 24.21, "magnetic_order": "none", "formation_energy_with_spin_orbit_eV_per_atom": 0.093, "band_gap_with_spin_orbit_eV": 0.0, "states_at_fermi_level_with_spin_orbit_per_eV_per_atom": 0.34, "dimensions_of_bonding": 3, "is_polar": true, "nearest_neighbours_Å": {"Sb–P": 2.64, "Hg–P": 2.94, "Hg–Hg": 2.96}, "neighbours": {"Hg1": "3 P at 2.94 Å and 3 Hg at 2.96 Å", "Hg2": "3 Hg at 2.96 Å and 3 Sb at 3.17 Å", "Sb": "3 P at 2.64 Å and 3 Hg at 3.17 Å", "P": "3 Sb at 2.64 Å and 3 Hg at 2.94 Å [PSb₃Hg₃ octahedron, angles 81 to 93°]"}, "shortest_distances_of_other_pairs_Å": {"Sb–Sb": 3.83}, "lowest_mixture_of_other_formulas": [{"formula": "Hg", "share_of_atoms": 0.5}, {"formula": "P", "share_of_atoms": 0.25}, {"formula": "Sb", "share_of_atoms": 0.25}], "energy_above_that_mixture_meV_per_atom": 91}, "structure": {"cell": {"a": 3.83, "c": 22.864}, "sites": [["Hg", "3a", 0, 0, 0], ["Hg", "3a", 0, 0, 0.2471], ["Sb", "3a", 0, 0, 0.4813], ["P", "3a", 0, 0, 0.7512]], "relaxed_in": "r²SCAN+rVV10", "before_relaxation": {"source": "a calculated one from the Alexandria database", "space_group": "R3m", "cell": {"a": 3.715, "c": 31.611}, "sites": [["Hg", "3a", 0, 0, 0], ["Hg", "3a", 0, 0, 0.2416], ["Sb", "3a", 0, 0, 0.4704], ["P", "3a", 0, 0, 0.758]]}}, "notes_on_the_results": {"notes": ["DFT reaches this structure both by itself and after a learned potential has taken the relaxation's first steps. No distortion of lower symmetry was looked for, except any that an order of spins or orbitals brings, so the crystal may be unstable against one.", "The crystal's relaxation moved far from the starting structure.", "Through its 3 P, Hg1 shares edges with 3 Sb, and corners with 6 Hg (Hg–P–Hg 81°) and 3 Sb. Through its 3 P, Sb shares edges with 3 Hg, and corners with 3 Hg and 6 Sb (Sb–P–Sb 93°).", "The crystal's strongest bonds, judged by their lengths, formed layers before its relaxation, and now form a three-dimensional network. A bond that joins them, Hg–Hg, has shortened from 3.61 to 2.96 Å.", "The formation energy is relative to solid Hg, rhombohedral Sb and black P (measured enthalpies usually start from red P or else from white P, which lies higher).", "No lower state came from starting with parallel spins."], "on_the_method": {"known_error": "On compounds with a large volume per atom in our tests, it missed measured formation enthalpies by 0.06 eV per atom and volumes by 1.7% on average. Its competing phases and elements may have used any of our builds. Put on one zero, their energies agreed within 0.13 meV per atom in nine of ten, but about one magnetic run in fifty ended in another state."}}, "run_times": {"relaxation_and_ground_state": ["The learned potential PET-MAD, first guess at the structure, which DFT may not use (4 atoms): 17 s on 4 vCPUs (AMD EPYC).", "r²SCAN+rVV10 single point, 6 runs (4 atoms): from 8 s (100 k-points, spin-polarised) to 16 s (432 k-points, spin-polarised, light settings) on 4 vCPUs (Intel Xeon), summing to 69 s.", "r²SCAN+rVV10 relaxation, 6 runs (4 atoms): from 8 s (64 k-points, 6 steps) to 53 s (432 k-points, 14 steps) on 4 vCPUs (Intel Xeon), summing to 2.7 min.", "r²SCAN+rVV10 relaxation (4 atoms, 2,646 k-points, 8 steps): 27 s on 16 vCPUs (Intel Xeon).", "r²SCAN+rVV10 single point with band energies (4 atoms, 500 k-points, bands at 276 k-points): 23 s on 4 vCPUs (Intel Xeon).", "r²SCAN+rVV10 single point with density of states (4 atoms, 1,350 k-points): 30 s on 4 vCPUs (Intel Xeon).", "r²SCAN+rVV10+SOC single point with density of states (4 atoms, 1,350 k-points): 22 s on 16 vCPUs (Intel Xeon).", "Together these used 33 vCPU-minutes."]}}